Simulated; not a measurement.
{"formula": "Rb2Sc4O7", "space_group": "P-31m", "property": "electric field gradients and quadrupole couplings", "method": {"name": "r²SCAN", "program": "dft", "known_error": "In our tests on 74 crystals, 83 quadrupole couplings of various elements lay typically 10% from the measured ones, and within 25% four times in five, though small ones can be far off."}, "notes": ["The gradients are for atoms at rest. Vzz is the tensor's principal value of largest size. A coupling is the size of eQVzz/h, for the isotope's tabulated quadrupole moment Q (Stone, IAEA, INDC(NDS)-0833, 2021). A site's number counts its element's sites in the structure's order.", "The remaining notes are on the crystal's structure and ground state.", "The gap in r²SCAN is typically 20 to 30% too narrow, by our tests."], "structure": {"cell": {"a": 5.51, "c": 7.219}, "sites": [["Rb", "2c", "1/3", "2/3", 0], ["Sc", "2d", "1/3", "2/3", 0.5], ["Sc", "2e", 0, 0, 0.2717], ["O", "1a", 0, 0, 0], ["O", "6k", 0.352, 0, 0.3389]], "relaxed_in": "r²SCAN", "starting_structure": "a calculated one from the Open Quantum Materials Database"}, "values": {"sites": {"Rb": {"Vzz_1e21_V_per_m2": -8.62, "asymmetry": 0.0, "isotope": "87Rb", "quadrupole_coupling_size_MHz": 27.8, "highest_NQR_line_MHz": 13.9}, "Sc1": {"Vzz_1e21_V_per_m2": 1.27, "asymmetry": 0.0, "Vzz_axis": "along c", "isotope": "45Sc", "quadrupole_coupling_size_MHz": 6.78, "highest_NQR_line_MHz": 1.45}, "Sc2": {"Vzz_1e21_V_per_m2": 2.29, "asymmetry": 0.0, "Vzz_axis": "along c (towards a neighbouring O)", "isotope": "45Sc", "quadrupole_coupling_size_MHz": 12.2, "highest_NQR_line_MHz": 2.61}, "O1": {"Vzz_1e21_V_per_m2": -1.45, "asymmetry": 0.0, "isotope": "17O", "quadrupole_coupling_size_MHz": 0.896, "highest_NQR_line_MHz": 0.269}, "O2": {"Vzz_1e21_V_per_m2": 0.42, "asymmetry": 0.59, "isotope": "17O", "quadrupole_coupling_size_MHz": 0.263, "highest_NQR_line_MHz": 0.074}}}, "ground_state": {"method": "r²SCAN", "program": "dft", "energy_above_hull_meV_per_atom": 31, "magnetic_order": "none"}, "run_times": {"this_property": ["r²SCAN single point with electric field gradients (13 atoms, 245 k-points): 12 s on 4 vCPUs (Intel Xeon)."]}}